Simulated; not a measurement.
{"property": "capture of carriers at a defect's level", "host": "β-Ga₂O₃", "formula": "Ga2O3", "space_group": "C2/m", "defect": "Mg on a site of Ga next to a vacancy of Ga", "symbol": "Mg_Ga–v_Ga", "level": "(-2/-3)", "lies_on": "site 1 of Ga's 2 kinds (4 O at a mean 1.84 Å in the crystal) and site 2 of Ga's 2 kinds (6 O at a mean 2.00 Å in the crystal)", "method": "Every value is calculated by DFT, and not measured, in our plane-wave PAW DFT code. Each is under its method's name: the screened hybrid HSE06; DD-r²SCAN, which is r²SCAN with a share of 1/ε∞ = 0.265 of unscreened exact exchange; the middle-range hybrid HISS; or plain r²SCAN, whose gap is too narrow. The cell has 170 sites, on r²SCAN's lattice, with one mean-value k-point and smooth cutoffs centred on 510 eV (HSE06 and HISS) and 540 eV (DD-r²SCAN and r²SCAN). Each charge's start came from a search of many sites, shapes and spins in r²SCAN and HSE06, on an earlier build, or from further HSE06 relaxations that bettered it. HSE06 relaxed those starts. To find two states that a downhill path joins, one charge's structure is then given the other charge and relaxed. Each method relaxed both states at those spins, and followed each along the line through the minima, with closed shells kept unpolarised. Lower electronic states were searched for at both minima's structures, and not at the other points. The points take a looser SCF tolerance than the default, which moved a test's energy by under 0.2 meV. Where the carrier leaves its orbital on the defect, the difference of the two curves is extended as a straight line. Levels have Kumagai and Oba's correction (Phys. Rev. B 89, 195205), and count from that method's own band edges. The ions beyond the cell are added, as a second vibration that a point charge displaces, to the relaxation energies, Huang–Rhys factors, light, barriers and cross-sections. Cross-sections follow Alkauskas, Yan and Van de Walle (Phys. Rev. B 90, 075202), on each method's anharmonic curves. All take HSE06's electron–phonon coupling with the bands within 26 meV of the edge, uncorrected for the cell's charge, and a point charge's Sommerfeld factor at HSE06's harmonic mean mass. That analysis is by our own code. There is no spin–orbit coupling, dispersion term, vibrational entropy or narrowing of the gap by vibrations.", "lab_check": {"result": "This kind missed most of the marks that were set before it was compared with measurements. Only its levels passed. The figures are HSE06's, mostly for Si, Ge and GaN, and no gate oxide or silicon nitride was checked.", "levels": "Passed in HSE06 and DD-r²SCAN, and missed in the other two. 55 of 57 were found, and missed by 0.13 eV on average (10% of the gap), and by up to 0.67. DD-r²SCAN's missed by 0.13, HISS's by 0.18 and r²SCAN's by 0.28. Differences within a host missed by 0.14 eV, which is 90% of their mean size, though those over 0.2 eV had the right sign in 93% of pairs. The only three in oxides (Ga₂O₃ and ZnO) were all about 0.4 eV too shallow (34 to 71% of their depth). HSE06's gaps of GaN and AlN are 8% too narrow, and the other hybrids' 5 to 16% too wide. Oxides' gaps may be further off.", "relaxation_energies": "Missed. 20 were too large by 0.17 eV on average (53% of the measured mean), as an offset and not a factor, and the other hybrids' were larger still. In GaN about 0.07 eV of that comes from how the measured ones are defined. Changes within a host were good to 28%, and those over 0.1 eV had the right sign in 96% of pairs. Ten phonon energies were 37% too low, largely as they leave out the ions beyond the cell.", "light": "Missed. All 16 energies were too low, by 0.45 eV on average (17%; DD-r²SCAN's missed by 12% and HISS's by 11%) and by up to 1.3 in ZnO, though changes over 0.2 eV within a host all had the right sign. Ten widths in GaN were within 11% on average, but their order was unreliable.", "cross_sections": "Missed badly. 30 of 44 got a value. The 16 that release under three times their relaxation energy were off by a median factor of 10, and by up to 10⁵. The other 14 were off by a median factor of about 6,000, and by up to 10¹⁰ or more, nearly all too low, as were all 7 at attractive centres.", "barriers": "Missed. The cross-sections' own had a value for only 11, which missed by 0.02 eV on average, or as much as their size. Of the 16 classical barriers on the curves, 8 were under 0.1 eV, and the rest were 0.12 to 2.3 eV. So a high barrier or a small cross-section here doesn't show that the real capture is slow."}, "known_error": "A random sample, of 69 levels of 25 defects, was repeated in HSE06 in a cell about twice as large, at one k-point. In gaps over 2 eV the levels moved by 0.3% of the gap on average, the relaxation energies by 1.5% of their mean and the barriers by 5% of theirs. In narrower gaps those were 1.3%, 7% and 27%, the last mostly in a few cases. Cross-sections typically moved under twofold, but at worst by over 10⁵ (in Ge). By the later, fuller set of those repeats, about one in nine distances between the minima, and one in seven Huang–Rhys factors, moved by 10% or more. Searching 26 crossings in all coordinates changed their barriers by about 20% of their mean, and lowered 5 by over 0.1 eV. In a small cell, VASP's HSE06 repeated 172 sums of the two relaxation energies to 0.3% of their mean in the wider gaps, and to 0.5% in the narrower. In one more it ended in another electronic state, and was 55% higher. A barrier that rests on an extended curve is rough. Searching 61 defects again, with three times the random moves, found a lower state at 7 of their 183 stable charges (4%).", "definitions": "Q is the mass-weighted distance along the straight line from the higher charge's minimum (x = 0) to the lower's (x = 1). A charge's relaxation energy is its energy at the other's structure above its own minimum. Its phonon energy is from the cell's curvature along Q about that minimum, and its Huang–Rhys factor counts the phonons in its relaxation. A barrier on the curves is the least classical energy at which the two states meet, with the carrier at its band's edge. Tunnelling or a crossing off the line can make a real activation energy far lower, and a repulsive centre's field adds to it. Marcus's is (released − λ)²/4λ, for the mean relaxation energy λ, where the two are within twofold. A capture is inverted if it releases more than the final charge's relaxation energy. Light's energies are vertical ones, between the level and that band's edge. They're given where they lie in the gap and both charges keep the carrier on the defect, and don't show that it glows. A width is at half height, for a Gaussian. It takes one vibration along the line for all those in the cell, and so is narrower than they would give wherever soft and stiff ones both take part. A cross-section is for direct capture by many phonons alone, into one final structure, and is the coefficient over √(3kT/m), with the density-of-states mass. It leaves out capture through excited or hydrogen-like states, other vibrations, Auger capture and light, so a real one can be far larger. The carrier is taken to be in its band, though many oxides trap holes by themselves. A host's atom between the sites, with an empty site beside it, has sometimes just swung aside by about 1 Å, with its bonds whole. A small v is a vacancy.", "notes_with_values_in_HSE06_unless_they_name_another_method": ["In this host HSE06 traps a hole with no defect, about 0.24 eV from its band's edge. So a defect binds one only by as much as its level is deeper than that.", "Some of these results are doubtful; see the notes after them."], "band_gap_eV": {"HSE06": 4.21, "DD-r²SCAN": 5.54, "HISS": 5.39, "r²SCAN": 3.02}, "level_above_valence_band_eV": {"HSE06": 1.88, "DD-r²SCAN": 2.6, "HISS": 2.38, "r²SCAN": 1.12}, "distance_between_the_minima_u½Å": {"HSE06": 2.83, "DD-r²SCAN": 2.89, "HISS": 2.97, "r²SCAN": 2.55}, "longest_move_of_an_atom_Å": {"HSE06": 0.17, "DD-r²SCAN": 0.17, "HISS": 0.18, "r²SCAN": 0.15}, "part_of_each_relaxation_energy_from_ions_beyond_the_cell_eV": 0.3, "states": [{"charge": -2, "net_spin_μB": 2, "structure_in_HSE06": "One Ga lies between the sites, with 6 O at 1.90 to 2.11 Å. One Ga lies between the sites, with 6 O at 1.92 to 2.03 Å. One Mg lies on a 6-fold site of Ga, with 6 O at 2.01 to 2.18 Å. A 4-fold site of Ga is empty, 1.69 Å from the Ga, 4.52 Å from the Ga and 5.37 Å from the Mg. A 4-fold site of Ga is empty, 4.62 Å from the Ga, 1.82 Å from the Ga and 3.27 Å from the Mg. A 4-fold site of Ga is empty, 1.94 Å from the Ga, 1.79 Å from the Ga and 5.36 Å from the Mg.", "relaxation_energy_eV": {"HSE06": 1.11, "DD-r²SCAN": 1.33, "HISS": 1.39, "r²SCAN": 0.61}, "phonon_energy_meV": {"HSE06": 33, "DD-r²SCAN": 34, "HISS": 34, "r²SCAN": 29}, "Huang_Rhys_factor": {"HSE06": 28.0, "DD-r²SCAN": 34.0, "HISS": 36.0, "r²SCAN": 15.0}}, {"charge": -3, "net_spin_μB": 1, "structure_in_HSE06": "One Ga lies between the sites, with 6 O at 1.87 to 2.18 Å. One Ga lies between the sites, with 6 O at 1.92 to 2.05 Å. One Mg lies on a 6-fold site of Ga, with 6 O at 2.00 to 2.18 Å. A 4-fold site of Ga is empty, 1.59 Å from the Ga, 4.53 Å from the Ga and 5.37 Å from the Mg. A 4-fold site of Ga is empty, 4.69 Å from the Ga, 1.74 Å from the Ga and 3.18 Å from the Mg. A 4-fold site of Ga is empty, 2.04 Å from the Ga, 1.87 Å from the Ga and 5.30 Å from the Mg.", "relaxation_energy_eV": {"HSE06": 1.49, "DD-r²SCAN": 1.6, "HISS": 1.65, "r²SCAN": 1.03}, "phonon_energy_meV": {"HSE06": 35, "DD-r²SCAN": 36, "HISS": 35, "r²SCAN": 35}, "Huang_Rhys_factor": {"HSE06": 38.0, "DD-r²SCAN": 40.0, "HISS": 42.0, "r²SCAN": 25.0}}], "electron_capture": {"reaction": "Mg_Ga–v_Ga(-2) + e⁻ → Mg_Ga–v_Ga(-3)", "centre": "repulsive", "energy_released_eV": {"HSE06": 2.33, "DD-r²SCAN": 2.94, "HISS": 3.01, "r²SCAN": 1.9}, "barrier_rests_on_an_extended_curve_in": "HSE06, DD-r²SCAN, HISS and r²SCAN", "Marcus's_barrier_eV": {"HSE06": 0.2, "DD-r²SCAN": 0.37, "HISS": 0.37, "r²SCAN": 0.35}, "emitted_light_eV": {"HSE06": 0.84, "DD-r²SCAN": 1.35, "HISS": 1.37, "r²SCAN": 0.87}, "its_width_at_0_K_eV": {"HSE06": 0.59, "DD-r²SCAN": 0.65, "HISS": 0.65, "r²SCAN": 0.47}, "absorbed_light_that_frees_the_carrier_eV": {"HSE06": 3.44, "DD-r²SCAN": 4.27, "HISS": 4.41, "r²SCAN": 2.52}, "doubts_on_the_cross_section": "The coupling along the line is very weak, as it is where symmetry forbids it, so other vibrations, or a band just past the edge, may carry the capture. With the coupling at Mg_Ga–v_Ga(-3) instead, HSE06 gives 6.6e-22 cm², though that coupling may be another orbital's.", "direct_multiphonon_cross_section_at_300_K_cm²": {"HSE06": 1.7e-23, "DD-r²SCAN": "under 1e-24", "HISS": "under 1e-24", "r²SCAN": 2.1e-24}, "in_HSE06": {"coupling_eV_per_u½Å": 0.0009, "coupling_taken_at": "Mg_Ga–v_Ga(-2)", "Sommerfeld_factor_at_300_K": 0.0013, "coefficient_at_300_K_cm³_per_s": 3.7e-16, "cross_section_cm²": {"150 K": "under 1e-24", "450 K": 9e-23}, "its_activation_energy_near_300_K_eV": 0.11}}, "hole_capture": {"reaction": "Mg_Ga–v_Ga(-3) + h⁺ → Mg_Ga–v_Ga(-2)", "centre": "attractive", "energy_released_eV": {"HSE06": 1.88, "DD-r²SCAN": 2.6, "HISS": 2.38, "r²SCAN": 1.12}, "barrier_rests_on_an_extended_curve_in": "HSE06, DD-r²SCAN, HISS and r²SCAN", "barrier_on_the_curves_eV": {"HSE06": "0.1 to 0.3, by where the extension begins"}, "Marcus's_barrier_eV": {"HSE06": 0.06, "DD-r²SCAN": 0.22, "HISS": 0.12, "r²SCAN": 0.03}, "emitted_light_eV": {"HSE06": 0.77, "DD-r²SCAN": 1.27, "HISS": 0.98, "r²SCAN": 0.5}, "its_width_at_0_K_eV": {"DD-r²SCAN": 0.51, "HISS": 0.53, "r²SCAN": 0.38}, "absorbed_light_that_frees_the_carrier_eV": {"HSE06": 3.37, "DD-r²SCAN": 4.19, "HISS": 4.02, "r²SCAN": 2.15}, "doubts_on_the_cross_section": "An attractive centre often captures much faster through its hydrogen-like states. A value over 1.1e-14 cm² passes what s-wave scattering allows at 300 K, so it only shows that the capture is very fast.", "direct_multiphonon_cross_section_at_300_K_cm²": {"DD-r²SCAN": 2.1e-16, "HISS": 1.1e-14, "r²SCAN": 9.6e-14}, "its_range_among_the_hybrids_in_decades": 1.7, "in_HSE06": {"coupling_eV_per_u½Å": 0.029, "coupling_taken_at": "Mg_Ga–v_Ga(-2)", "Sommerfeld_factor_at_300_K": 84.0}}, "agreement_between_methods": {"the_level_lies": {"in the gap's lower half": "HSE06, DD-r²SCAN, HISS and r²SCAN"}, "the_lower_barrier_on_the_curves_is": {"the electron's": "DD-r²SCAN", "neither, within 0.05 eV or both too high": "HISS", "the hole's": "r²SCAN"}, "the_electron's_capture_is": {"inverted": "HSE06, DD-r²SCAN, HISS and r²SCAN"}, "the_hole's_capture_is": {"inverted": "HSE06, DD-r²SCAN, HISS and r²SCAN"}, "range_of_λ_among_the_hybrids_as_percent_of_its_mean": 15}, "atoms_in_HSE06": {"orbital_that_takes_the_carrier": "By Löwdin's projections at x = 0.5 and one k-point, which can make like atoms differ, it has 47% on O9 (mostly p) and 40% on O11 (mostly p), and 1% on the half of the atoms that is furthest from the defect.", "bonds_and_near_distances_that_change_most_Å_from_-2_to_-3": ["O9–O11 2.27 → 2.56", "O9–O12 3.445 → 3.289", "O13–Ga4 1.985 → 2.126", "Ga3–O14 1.985 → 2.120", "O7–O11 3.451 → 3.347", "O11–Mg1 2.177 → 2.073", "Ga1–O9 1.958 → 1.867", "O11–Ga2 2.005 → 1.920", "Ga2–O10 1.977 → 2.053", "O6–O5 2.955 → 3.006"], "shortest_distances_between_a_vacancy's_neighbours_Å": ["O–O 2.78 → 2.75 (3.04 in the perfect crystal)", "O–O 2.90 → 2.88 (2.95 in the perfect crystal)", "O–O 2.90 → 2.89 (2.95 in the perfect crystal)", "O–O 2.90 → 2.92 (3.04 in the perfect crystal)", "O–O 2.94 → 2.91 (2.96 in the perfect crystal)", "O–O 2.95 → 2.90 (2.95 in the perfect crystal)"], "columns": "atom | place at x = 0, in Å from the defect's middle | move to x = 1, in Å | moments at x = 0 and 1, in μB | Bader charges likewise", "nearest_atoms": ["Ga1 | 0.38 0.00 1.98 | -0.08 0.00 0.07 | 0.01 0.00 | 2.02 2.01", "Ga2 | 1.16 0.01 -0.98 | -0.07 0.00 -0.05 | 0.01 0.00 | 2.05 2.05", "Mg1 | -2.80 0.00 -2.04 | 0.09 0.00 -0.04 | 0.01 0.00 | 1.76 1.76", "O1 | 0.77 1.39 0.44 | 0.01 -0.01 -0.01 | -0.01 0.00 | -1.36 -1.36", "O2 | 0.77 -1.39 0.44 | 0.00 0.01 -0.01 | -0.01 0.00 | -1.36 -1.36", "O3 | 1.45 -1.44 -2.22 | 0.02 -0.01 -0.02 | 0.01 0.01 | -1.34 -1.34", "O4 | 1.45 1.46 -2.22 | 0.02 0.01 -0.03 | 0.01 0.01 | -1.34 -1.34", "O5 | 0.12 1.48 3.18 | 0.01 0.03 0.05 | 0.01 0.00 | -1.33 -1.34", "O6 | 0.12 -1.48 3.19 | 0.01 -0.03 0.06 | 0.01 0.00 | -1.34 -1.34", "O7 | -0.06 0.02 -4.45 | -0.01 0.01 -0.02 | 0.88 0.88 | -0.73 -0.73", "O8 | 2.19 0.00 2.55 | -0.03 0.00 0.01 | 0.00 0.00 | -1.33 -1.34", "O9 | -1.38 0.00 1.12 | -0.03 0.00 0.17 | 0.51 0.00 | -1.01 -1.34", "O10 | 3.12 0.00 -0.76 | 0.00 0.00 -0.01 | 0.00 0.00 | -1.36 -1.36", "O11 | -0.84 0.00 -1.09 | 0.02 0.00 -0.12 | 0.44 0.00 | -1.12 -1.41", "O12 | -2.40 0.00 4.41 | -0.01 0.00 0.01 | 0.00 0.00 | -1.31 -1.31", "Ga3 | -1.19 -1.65 0.03 | -0.01 0.16 0.04 | 0.00 0.00 | 2.02 2.01", "Ga4 | -1.18 1.65 0.03 | -0.01 -0.16 0.04 | 0.00 0.00 | 2.02 2.01", "O13 | -0.92 3.06 -1.35 | -0.01 -0.01 0.00 | 0.00 0.00 | -1.35 -1.35", "O14 | -0.92 -3.06 -1.34 | -0.01 0.01 0.01 | 0.00 0.00 | -1.35 -1.35"]}, "curves_in_HSE06": {"columns": "x | Q in u½Å | the cell's energy in eV above its own minimum, of Mg_Ga–v_Ga(-2) | of Mg_Ga–v_Ga(-3). Brackets mark a point that the curve leaves out, as one charge's electrons are changing their state there or before it, and a dash one that wasn't obtained.", "points": ["-1.46 | -4.13 | 2.623 | –", "-1.10 | -3.11 | 1.418 | –", "-0.74 | -2.09 | 0.615 | –", "-0.38 | -1.06 | 0.152 | (1.696)", "0.00 | 0.00 | 0.000 | 1.195", "0.25 | 0.71 | 0.064 | 0.674", "0.50 | 1.41 | 0.246 | 0.298", "0.75 | 2.12 | 0.524 | 0.074", "1.00 | 2.83 | (0.814) | 0.000", "1.34 | 3.80 | (1.089) | 0.138", "1.72 | 4.86 | – | 0.599", "2.10 | 5.93 | – | 1.401", "2.49 | 7.06 | – | 2.604"]}, "host_crystal": {"primitive_cell_Å": ["0.0000 3.0398 0.0000", "-1.3888 0.0000 5.6410", "6.1283 -1.5199 0.0022"], "supercell_matrix": [[-2, -2, -1], [-4, 1, 0], [1, -1, -2]], "nearest_image_Å": 12.6, "means_over_directions_in_r²SCAN": {"optical_permittivity": 3.78, "static_permittivity": 11.0, "mean_longitudinal_optical_phonon_meV": 80}, "masses_of_one_band_and_valley_in_HSE06": {"electron": {"density_of_states": 0.27, "harmonic_mean": 0.27}, "hole": {"density_of_states": 3.7, "harmonic_mean": 3.6}}}, "notes_on_the_results": {"notes_with_values_in_HSE06_unless_they_name_another_method": ["This Mg_Ga–v_Ga(-2) lies 0.49 eV above the lowest that was found at that charge, and so is metastable. The level between the two charges' lowest states is at 2.37 eV from the valence band's edge.", "In the search for starts this pair at -2 and -3 lay above its separated parts at every Fermi level, so there it isn't bound, and would last only while they can't move.", "In HSE06, DD-r²SCAN, HISS and r²SCAN the charge correction of Mg_Ga–v_Ga(-3) is large or fits poorly, so the level is less sure.", "In HSE06 the range of the hole's barrier includes an extension from a point at which two orbitals seem to mix, which tends to be too high.", "In HSE06 the carrier changes its orbital on the defect between the minima. The curves keep to one orbital, so barriers beyond that change are less sure.", "The search's lowest states of these two charges lie on different sites, so the level between those needs a change of site."]}, "run_times": ["HSE06 relaxation and search for lower electronic states in our DFT code, 4 runs (169 atoms): 32 to 44 s each on one H100.", "HSE06 in our DFT code: both charges' relaxations, the points of both curves, and the searches for lower electronic states (169 atoms): 303 s on one H100.", "HSE06 relaxation of the perfect supercell, and band edges in the primitive cell, in our DFT code (170 atoms): 19 s on one H200.", "HSE06 electron–phonon couplings with the band edges in our DFT code (169 atoms): 231 s on one H100.", "DD-r²SCAN in our DFT code: both charges' relaxations, the points of both curves, and the searches for lower electronic states (169 atoms): 435 s on one H100.", "DD-r²SCAN relaxation of the perfect supercell, and band edges in the primitive cell, in our DFT code (170 atoms): 17 s on one H200.", "HISS in our DFT code: both charges' relaxations, the points of both curves, and the searches for lower electronic states (169 atoms): 354 s on one H100.", "HISS relaxation of the perfect supercell, and band edges in the primitive cell, in our DFT code (170 atoms): 51 s on one H200.", "r²SCAN in our DFT code: both charges' relaxations, the points of both curves, and the searches for lower electronic states (169 atoms): 1,312 s on 32 vCPUs (Intel Xeon 6975P-C).", "r²SCAN relaxation of the perfect supercell, and band edges in the primitive cell, in our DFT code (170 atoms): 20 s on 32 vCPUs (AMD EPYC)."]}